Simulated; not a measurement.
{"formula": "CdSnSbAs", "space_group": "R3m", "property": "orbital make-up of the electronic states", "method": {"name": "r²SCAN+rVV10, with Löwdin's projections of the states", "program": "our DFT code", "known_error": "In our tests on 61 crystals, our DFT code and VASP agreed within 0.05 eV on a centre and 1 point on a share nine times in ten, but another choice of orbitals often changes a share by 10 to 60% of itself, and typically moves a centre by 0.1 eV, or by 0.3 for an early metal's d and 0.7 for a metal's p."}, "notes": ["Our DFT code projects the states on free atoms' orbitals, made orthogonal by Löwdin's method, and our own script averages over energy, so counts and shares are approximate.", "A shell's centre is the mean energy of the middle 80% of its filled states, over all its element's atoms, and its marks are the means around their 10% and 90% points. Its count includes its share of the bonds, so a formally empty shell has one too.", "In our tests against measurement (in arXiv:1505.05245 and arXiv:2007.11150), r²SCAN put the d states of Zn and Cd 1.6 to 3.2 eV too high.", "Energies are from the Fermi level, and states are counted down to −17 eV. A shell may have gaps between its marks, so its centre is a mean and needn't be a level. Weight in a distant band can pull a mark far out, and the centre too.", "Densities of states are of both spins, and are converged to about 5%, except beside narrow peaks and in dips. Those at the Fermi level are averaged over about 0.1 eV, so beside a steep edge they take in its tail.", "The rest of the states lies in shells that aren't named, such as most elements' outer s, or in no orbital, as between the atoms. Most metals' empty p shells aren't projected on, so their neighbours' counts and shares take in part of that weight.", "These states are calculated without spin–orbit coupling, which would split Sb 5p and Sn 5p."], "caution": "The crystal's structure or ground state is in some doubt; see the notes after the results.", "structure": {"cell": {"a": 4.454, "c": 21.735}, "sites": [["Cd", "3a", 0, 0, 0], ["Sn", "3a", 0, 0, 0.4722], ["Sb", "3a", 0, 0, 0.8637], ["As", "3a", 0, 0, 0.3542]], "relaxed_in": "r²SCAN+rVV10", "starting_structure": "a calculated one from the Alexandria database"}, "values": {"filled_shells": {"Cd 4d": {"electrons_per_atom": 10.0, "centre_eV": -8.73, "lower_mark_eV": -9.0, "upper_mark_eV": -8.3}, "Sn 5s": {"electrons_per_atom": 1.4, "centre_eV": -8.18, "lower_mark_eV": -11.7, "upper_mark_eV": -5.4}, "Sn 5p": {"electrons_per_atom": 2.4, "centre_eV": null, "lower_mark_eV": null, "upper_mark_eV": -1.8}, "Sb 5s": {"electrons_per_atom": 1.7, "centre_eV": -9.6, "lower_mark_eV": -11.2, "upper_mark_eV": -4.8}, "Sb 5p": {"electrons_per_atom": 3.5, "centre_eV": -2.97, "lower_mark_eV": -6.6, "upper_mark_eV": -1.3}, "As 4s": {"electrons_per_atom": 1.8, "centre_eV": -10.79, "lower_mark_eV": -11.9, "upper_mark_eV": -5.4}, "As 4p": {"electrons_per_atom": 4.2, "centre_eV": -2.5, "lower_mark_eV": -5.8, "upper_mark_eV": -0.9}}, "states_at_the_fermi_level_per_eV_per_atom": 0.018, "mean_states_per_eV_per_atom_in_ranges_from_the_fermi_level": {"−1.5 to 0 eV": 0.36, "−0.3 to 0 eV": 0.059, "0 to 0.3 eV": 0.024, "0 to 1.5 eV": 0.27}, "shares_at_the_fermi_level_percent": {"As 4p": 65, "Sb 5p": 21, "Cd 4d": 4, "Sn 5s": 3, "Sn 5p": 2, "Sb 5s": 1, "the rest": 5}, "states_at_the_fermi_level_per_eV_per_atom_of_its_element": {"Cd 4d": 0.003, "Sn 5s": 0.002, "Sn 5p": 0.001, "Sb 5s": 0.001, "Sb 5p": 0.015, "As 4s": 0.0, "As 4p": 0.045}}, "ground_state": {"method": "r²SCAN+rVV10", "program": "our DFT code", "energy_above_hull_meV_per_atom": 22, "magnetic_order": "none"}, "notes_on_the_results": {"notes": ["Part of Sn 5p lies far down, among the s bands, which pull its lower mark down to −10.4 eV, and can pull its centre too, which comes out at −4.11 eV, so neither is given as a value.", "Within 1.5 eV of the Fermi level the density of states, per eV and atom and averaged over about 0.1 eV, is highest (0.87) at the lower end of that range. Within 1.5 eV of the Fermi level it is lowest (0.010) at +0.05 eV.", "The remaining notes are on the crystal's structure and ground state.", "The ground state's bands, in r²SCAN+rVV10, touch or overlap only slightly, and that functional can close a real gap."]}, "run_times": {"this_property": ["Our DFT code, r²SCAN+rVV10 single point with density of states (4 atoms, 9×9×9 k-mesh, 17×17×17 k-mesh for the density of states): 22 s on 16 vCPUs (AMD EPYC)."]}}